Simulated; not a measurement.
{"material": "amorphous Nd₀.₅Zn₀.₅O₀.₉₁N₀.₂₃ on monolayer WSe₂", "family": "amorphous insulators on monolayer channels", "design": {"channel": "WSe2", "host": "Zn", "guest": "Nd", "share": 0.5, "nitrogen": 0.2}, "what": "one cell of amorphous Nd₀.₅Zn₀.₅O₀.₉₁N₀.₂₃", "formula": "Nd26Zn26N12O47", "method": "Quenched from the melt with the learned potential PET-MAD, which also gave the vibrations, and relaxed with its cell in r²SCAN (our DFT code). The gap with vibrations is from one snapshot, so its difference from the gap at rest is noisy. A gap is at Γ. It passes over one filled level for every 20 anions, and up to as many empty ones that are spread over fewer than ten atoms. The optical permittivity is from r²SCAN in VASP.", "check_against_measurements": {"summary": "This method failed its check, against 20 barriers for holes by photoemission on MoS₂ and WS₂ of one or more layers. A change of insulator was 1.31 eV off (root mean square), where 0.5 was allowed and predicting no change gives 1.28. The values were 1.0 eV off, and the worst, one each of TiO₂ and ZnO, 2.5 eV. Three changes of channel on silica were 0.95 eV off, against 0.57. Six conduction edges by internal photoemission were from 0.4 eV too low to 1.4 eV too high. These figures are from before hydrogen was tethered to the anions in the melt. The channel's gap, which the barrier for electrons subtracts, is unchecked, as are the density, the permittivity and the bonds.", "properties": {}}, "known_limit": "Where our DFT code holds a lanthanide's 4f shell in the core, it uses pslibrary's PAW files with an added f projector. That projector was set by agreement with VASP, so a repeat in VASP isn't wholly independent.", "caveats": ["The learned potential treated Nd as La. DFT has Nd with its 4f shell in the core, so the edges leave out any 4f levels.", "By our own rule, a cell is partly crystallised if its cations' strongest Bragg peak is over half a perfect crystal's. Glassy ones have 0.15 to 0.4 of it, and some lie between.", "The hybrid's gaps of these glasses can miss those of real films by about 2 eV either way. Silica's is 9.9 eV against a measured 8.9 (Afanas'ev and Stesmans, 2000)."], "quench_ps": 14.1, "partly_crystallised": false, "density_g_cm3": 6.258, "optical_permittivity_zz": 4.769, "gap_ev": {"r2scan": 1.99, "hse06": 2.822, "dielectric_dependent_pbe0": 3.231, "dielectric_dependent_pbe0_with_vibrations": 3.116}, "cations": {"Nd": {"anions_around": 6.269, "median_bond_angstrom": 2.432}, "Zn": {"anions_around": 3.346, "median_bond_angstrom": 1.952}}, "largest_force_left_ev_angstrom": 0.031, "structure_from_learned_potential": {"lattice_angstrom": [[12.049, 0.0, 0.0], [0.0, 12.049, 0.0], [0.0, 0.0, 12.049]], "sites_fractional": [["Nd", 0.2293, 0.5045, 0.2835], ["O", 0.461, 0.6666, 0.6337], ["N", 0.0969, 0.0259, 0.6775], ["Zn", 0.8945, 0.8968, 0.9541], ["Zn", 0.1767, 0.1344, 0.1258], ["Zn", 0.2321, 0.6449, 0.7156], ["Zn", 0.4935, 0.3452, 0.248], ["N", 0.4234, 0.4143, 0.9387], ["O", 0.5378, 0.2352, 0.1287], ["O", 0.5661, 0.2053, 0.8589], ["Zn", 0.4145, 0.2279, 0.8983], ["N", 0.3392, 0.3304, 0.2332], ["Nd", 0.7682, 0.8274, 0.7068], ["O", 0.5263, 0.1399, 0.5855], ["Nd", 0.7485, 0.0973, 0.4428], ["O", 0.6064, 0.937, 0.7603], ["O", 0.6992, 0.9231, 0.5338], ["O", 0.4318, 0.9167, 0.5583], ["Zn", 0.9945, 0.6988, 0.3401], ["Zn", 0.7756, 0.573, 0.8998], ["Zn", 0.5683, 0.9893, 0.6119], ["O", 0.0498, 0.8644, 0.979], ["O", 0.3284, 0.563, 0.4323], ["O", 0.9297, 0.5673, 0.3894], ["O", 0.8081, 0.1677, 0.6886], ["O", 0.6828, 0.2725, 0.4828], ["Nd", 0.1028, 0.8643, 0.7918], ["Zn", 0.9591, 0.1129, 0.6508], ["Nd", 0.639, 0.2758, 0.6761], ["O", 0.9888, 0.4924, 0.1605], ["Zn", 0.5343, 0.8957, 0.2476], ["N", 0.6135, 0.4306, 0.3079], ["Zn", 0.8276, 0.3532, 0.4974], ["Zn", 0.9867, 0.4291, 0.3225], ["Nd", 0.3461, 0.6125, 0.9867], ["Nd", 0.6168, 0.5675, 0.6909], ["Zn", 0.3984, 0.5227, 0.5684], ["Nd", 0.6359, 0.7528, 0.0334], ["Nd", 0.3228, 0.7536, 0.4866], ["O", 0.8804, 0.8186, 0.3913], ["N", 0.2895, 0.1897, 0.0031], ["O", 0.304, 0.0494, 0.2009], ["N", 0.8843, 0.3064, 0.3615], ["Nd", 0.7243, 0.0756, 0.8527], ["O", 0.1359, 0.7517, 0.4048], ["Zn", 0.1925, 0.0837, 0.5659], ["Nd", 0.8803, 0.9031, 0.2], ["Nd", 0.6979, 0.7768, 0.4151], ["O", 0.7118, 0.5505, 0.053], ["O", 0.2779, 0.9624, 0.8514], ["O", 0.5798, 0.0409, 0.3246], ["Nd", 0.0364, 0.8884, 0.5184], ["Nd", 0.3995, 0.0395, 0.4134], ["O", 0.0453, 0.2559, 0.6943], ["Nd", 0.0281, 0.1726, 0.3462], ["O", 0.2784, 0.4985, 0.6906], ["N", 0.4981, 0.3993, 0.5968], ["Nd", 0.902, 0.347, 0.7938], ["N", 0.2813, 0.1998, 0.5019], ["O", 0.6928, 0.6915, 0.8322], ["O", 0.8085, 0.0218, 0.0322], ["O", 0.6961, 0.4401, 0.823], ["Zn", 0.3828, 0.1825, 0.146], ["Nd", 0.913, 0.5942, 0.5737], ["O", 0.026, 0.7717, 0.2042], ["Zn", 0.573, 0.5459, 0.215], ["O", 0.779, 0.3295, 0.1281], ["Zn", 0.2686, 0.2803, 0.3667], ["O", 0.0338, 0.2875, 0.9382], ["Nd", 0.6508, 0.0845, 0.1525], ["Nd", 0.1687, 0.1604, 0.8308], ["N", 0.4899, 0.6358, 0.1284], ["Zn", 0.3541, 0.4136, 0.7993], ["Zn", 0.4025, 0.2506, 0.5979], ["O", 0.5395, 0.9398, 0.0826], ["O", 0.0522, 0.0289, 0.2014], ["Nd", 0.3531, 0.9307, 0.02], ["O", 0.8389, 0.7729, 0.0417], ["Nd", 0.1844, 0.8868, 0.2541], ["Nd", 0.627, 0.3609, 0.9853], ["O", 0.9395, 0.0672, 0.486], ["Nd", 0.4126, 0.8457, 0.7438], ["N", 0.1315, 0.3779, 0.3912], ["Nd", 0.1605, 0.3675, 0.5912], ["O", 0.1635, 0.6527, 0.875], ["O", 0.0752, 0.2527, 0.1668], ["O", 0.9564, 0.7683, 0.6564], ["O", 0.3122, 0.2607, 0.747], ["Zn", 0.4005, 0.7337, 0.2098], ["O", 0.9299, 0.5339, 0.9141], ["O", 0.7961, 0.4353, 0.623], ["Zn", 0.3115, 0.358, 0.0519], ["O", 0.7317, 0.6733, 0.5763], ["O", 0.4395, 0.774, 0.9261], ["O", 0.8717, 0.9494, 0.8079], ["N", 0.4002, 0.8444, 0.3194], ["Zn", 0.5733, 0.3946, 0.4567], ["O", 0.6859, 0.8335, 0.2288], ["N", 0.2342, 0.7876, 0.6631], ["Nd", 0.0311, 0.6809, 0.0417], ["O", 0.8176, 0.0886, 0.2593], ["O", 0.7939, 0.2411, 0.9216], ["Nd", 0.9083, 0.1951, 0.0732], ["O", 0.1958, 0.9801, 0.433], ["Zn", 0.0545, 0.5589, 0.8184], ["O", 0.2082, 0.487, 0.0767], ["Zn", 0.0806, 0.3849, 0.0651], ["O", 0.0304, 0.4882, 0.6849], ["Zn", 0.7519, 0.3517, 0.2865], ["Zn", 0.8419, 0.4836, 0.1104], ["O", 0.2681, 0.7647, 0.1074]]}, "structure_after_r2scan": {"lattice_angstrom": [[11.609, 0.239, -0.247], [0.239, 11.947, -0.184], [-0.247, -0.184, 12.2]], "sites_fractional": [["Nd", 0.264, 0.496, 0.2749], ["O", 0.4486, 0.6717, 0.6434], ["N", 0.0964, 0.02, 0.6781], ["Zn", 0.8868, 0.8876, 0.9545], ["Zn", 0.164, 0.1321, 0.1632], ["Zn", 0.2334, 0.6463, 0.6954], ["Zn", 0.5102, 0.3304, 0.2538], ["N", 0.4386, 0.4414, 0.914], ["O", 0.5449, 0.2444, 0.1148], ["O", 0.576, 0.2108, 0.8375], ["Zn", 0.427, 0.2072, 0.8785], ["N", 0.3505, 0.3083, 0.2579], ["Nd", 0.7549, 0.8215, 0.7029], ["O", 0.5362, 0.136, 0.5653], ["Nd", 0.7209, 0.0776, 0.4474], ["O", 0.5959, 0.9417, 0.7623], ["O", 0.6867, 0.9074, 0.5341], ["O", 0.4038, 0.9314, 0.565], ["Zn", 0.001, 0.6969, 0.3412], ["Zn", 0.7847, 0.5785, 0.902], ["Zn", 0.5544, 0.9853, 0.6141], ["O", 0.0508, 0.8584, 0.9782], ["O", 0.3769, 0.5833, 0.4067], ["O", 0.8816, 0.6168, 0.3942], ["O", 0.8098, 0.1684, 0.7119], ["O", 0.6954, 0.2639, 0.4856], ["Nd", 0.0902, 0.8634, 0.7915], ["Zn", 0.9554, 0.1128, 0.6568], ["Nd", 0.6493, 0.2801, 0.6741], ["O", 0.0054, 0.5003, 0.1714], ["Zn", 0.5289, 0.8933, 0.2532], ["N", 0.623, 0.4289, 0.3192], ["Zn", 0.8382, 0.3439, 0.5067], ["Zn", 0.0182, 0.4189, 0.3172], ["Nd", 0.35, 0.6145, 0.9812], ["Nd", 0.6157, 0.5662, 0.6942], ["Zn", 0.3927, 0.5225, 0.5502], ["Nd", 0.6296, 0.7465, 0.0381], ["Nd", 0.331, 0.7594, 0.4876], ["O", 0.8903, 0.8549, 0.3819], ["N", 0.3079, 0.2007, 0.9814], ["O", 0.2955, 0.0418, 0.185], ["N", 0.9116, 0.3217, 0.3767], ["Nd", 0.7279, 0.0749, 0.8537], ["O", 0.1445, 0.7573, 0.4028], ["Zn", 0.1875, 0.0805, 0.5698], ["Nd", 0.8706, 0.8975, 0.1943], ["Nd", 0.7323, 0.7589, 0.4083], ["O", 0.7167, 0.5506, 0.0454], ["O", 0.2685, 0.9623, 0.8552], ["O", 0.5628, 0.0465, 0.319], ["Nd", 0.0374, 0.8833, 0.5239], ["Nd", 0.3864, 0.0437, 0.4091], ["O", 0.0435, 0.2549, 0.7037], ["Nd", 0.9942, 0.1381, 0.3536], ["O", 0.2761, 0.4971, 0.6687], ["N", 0.4947, 0.3989, 0.5982], ["Nd", 0.9064, 0.3482, 0.8094], ["N", 0.2694, 0.1955, 0.5051], ["O", 0.6909, 0.6925, 0.8295], ["O", 0.7974, 0.023, 0.036], ["O", 0.706, 0.4378, 0.8225], ["Zn", 0.3667, 0.2048, 0.1317], ["Nd", 0.905, 0.5836, 0.5756], ["O", 0.0234, 0.7669, 0.2053], ["Zn", 0.5658, 0.542, 0.2311], ["O", 0.7936, 0.3391, 0.1364], ["Zn", 0.2544, 0.2863, 0.379], ["O", 0.0394, 0.2728, 0.951], ["Nd", 0.6392, 0.0826, 0.1537], ["Nd", 0.174, 0.1576, 0.827], ["N", 0.4893, 0.6329, 0.1352], ["Zn", 0.382, 0.4133, 0.7683], ["Zn", 0.4052, 0.2461, 0.5911], ["O", 0.5319, 0.9339, 0.0871], ["O", 0.0335, 0.0277, 0.1925], ["Nd", 0.3412, 0.9211, 0.0251], ["O", 0.8344, 0.7687, 0.04], ["Nd", 0.1754, 0.8836, 0.2553], ["Nd", 0.6367, 0.3671, 0.9818], ["O", 0.9178, 0.0675, 0.501], ["Nd", 0.4012, 0.8495, 0.7483], ["N", 0.1585, 0.425, 0.4094], ["Nd", 0.1557, 0.3607, 0.5976], ["O", 0.1731, 0.661, 0.8718], ["O", 0.0726, 0.2608, 0.1869], ["O", 0.9451, 0.7632, 0.6458], ["O", 0.3151, 0.259, 0.7379], ["Zn", 0.3966, 0.7306, 0.22], ["O", 0.9466, 0.5334, 0.9215], ["O", 0.7895, 0.4296, 0.6279], ["Zn", 0.3184, 0.3659, 0.9903], ["O", 0.722, 0.6645, 0.5814], ["O", 0.4404, 0.7719, 0.9257], ["O", 0.8721, 0.9368, 0.8085], ["N", 0.3873, 0.8524, 0.3221], ["Zn", 0.5786, 0.3904, 0.4618], ["O", 0.6839, 0.8233, 0.2318], ["N", 0.2181, 0.7923, 0.6538], ["Nd", 0.0484, 0.6807, 0.0428], ["O", 0.8079, 0.0905, 0.2706], ["O", 0.7951, 0.243, 0.9311], ["Nd", 0.9096, 0.1914, 0.0764], ["O", 0.1602, 0.0008, 0.4175], ["Zn", 0.0658, 0.5611, 0.8191], ["O", 0.2203, 0.4807, 0.0676], ["Zn", 0.0891, 0.3802, 0.0723], ["O", 0.025, 0.4825, 0.6943], ["Zn", 0.7723, 0.3574, 0.2934], ["Zn", 0.8516, 0.4921, 0.1182], ["O", 0.2565, 0.7629, 0.1076]]}, "run_times": ["r²SCAN and HSE06 on the channel in our DFT code, 2 runs (3 to 12 atoms): 24 to 45 s each on 16 vCPUs (AMD EPYC, Intel Xeon).", "melt, quench and vibrations of the glass with PET-MAD, 6 runs (111 atoms): 987 to 1,291 s each on 4 vCPUs (Intel Xeon).", "r²SCAN relaxation of the glass in our DFT code, with no result: 482 s on 16 vCPUs (AMD EPYC).", "r²SCAN relaxation of the glass in our DFT code, 5 runs (111 atoms): 195 to 603 s each on 16 vCPUs (AMD EPYC).", "levels of the glass in our DFT code, once with HSE06 and twice with dielectric-dependent PBE0, 5 runs (111 atoms): 433 to 662 s each on 16 vCPUs (AMD EPYC, Intel Xeon).", "melt and quench of the film with PET-MAD, 16 runs (144 atoms): 1,011 to 2,957 s each on 4 vCPUs (AMD EPYC, Intel Xeon).", "relaxation of the sheet on the film with PET-MAD and D3, 16 runs (180 atoms): 258 to 596 s each on 4 vCPUs (AMD EPYC, Intel Xeon).", "r²SCAN+rVV10 relaxation of the stack in our DFT code, 16 runs (180 atoms): 125 to 251 s each on 16 vCPUs (AMD EPYC)."]}